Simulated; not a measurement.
{"formula": "Co2Zn3Ga7", "space_group": "C2/c", "property": "electric field gradients and quadrupole couplings", "method": {"name": "r²SCAN", "program": "dft", "known_error": "In our tests on 74 crystals, 83 quadrupole couplings of various elements lay typically 10% from the measured ones, and within 25% four times in five, though small ones can be far off."}, "notes": ["The gradients are for atoms at rest. Vzz is the tensor's principal value of largest size. A coupling is the size of eQVzz/h, for the isotope's tabulated quadrupole moment Q (Stone, IAEA, INDC(NDS)-0833, 2021). A site's number counts its element's sites in the structure's order.", "The remaining notes are on the crystal's structure and ground state.", "r²SCAN puts the magnetic metals Cr, Fe and Co too low in energy beside many of their compounds, so one that has been made can seem unstable, most of all where that element is among its competing phases."], "caution": "Some of these results are doubtful; see the notes after them.", "values": {"sites": {"Co": {"Vzz_1e21_V_per_m2": 0.79, "asymmetry": 0.27, "isotope": "59Co", "quadrupole_coupling_size_MHz": 8.02, "highest_NQR_line_MHz": 1.7}, "Zn1": {"Vzz_1e21_V_per_m2": -10.5, "asymmetry": 0.61, "isotope": "67Zn", "quadrupole_coupling_size_MHz": 30.8, "highest_NQR_line_MHz": 8.7}, "Zn2": {"Vzz_1e21_V_per_m2": -10.5, "asymmetry": 0.46, "isotope": "67Zn", "quadrupole_coupling_size_MHz": 30.9, "highest_NQR_line_MHz": 8.93}, "Ga1": {"Vzz_1e21_V_per_m2": -16.5, "asymmetry": 0.52, "Vzz_axis": "towards a neighbouring Co", "isotope": "69Ga", "quadrupole_coupling_size_MHz": 68.3, "highest_NQR_line_MHz": 35.6}, "Ga2": {"Vzz_1e21_V_per_m2": 11.1, "asymmetry": 0.89, "Vzz_axis": "at 84° to its shortest bond (to Co)", "isotope": "69Ga", "quadrupole_coupling_size_MHz": 46.1, "highest_NQR_line_MHz": 25.9}, "Ga3": {"Vzz_1e21_V_per_m2": -9.9, "asymmetry": 0.88, "Vzz_axis": "at 14° to its shortest bond (to Ga)", "isotope": "69Ga", "quadrupole_coupling_size_MHz": 40.9, "highest_NQR_line_MHz": 22.9}, "Ga4": {"Vzz_1e21_V_per_m2": -12.0, "asymmetry": 0.32, "Vzz_axis": "at 17° to its shortest bond (to Co)", "isotope": "69Ga", "quadrupole_coupling_size_MHz": 49.6, "highest_NQR_line_MHz": 25.2}}}, "structure": {"cell": {"a": 8.8, "b": 9.003, "c": 9.621, "beta": 90.98}, "sites": [["Co", "8f", 0.2452, 0.2387, 0.3512], ["Zn", "4e", 0, 0.7631, 0.25], ["Zn", "8f", 0.2473, 0.0277, 0.777], ["Ga", "4e", 0, 0.2553, 0.25], ["Ga", "8f", 0.0698, 0.1175, 0.5054], ["Ga", "8f", 0.119, 0.4304, 0.4909], ["Ga", "8f", 0.2435, 0.3095, 0.8902]], "relaxed_in": "r²SCAN", "starting_structure": "a guess, made by putting other elements into another crystal's structure, and relaxing or resizing it with learned potentials"}, "ground_state": {"method": "r²SCAN", "program": "dft", "energy_above_hull_meV_per_atom": 38, "magnetic_order": "none"}, "notes_on_the_results": {"notes": ["By Löwdin's projections, Ga1's p orbital along the axis of Vzz holds 0.91 electrons, and the two across it 0.61 each on average; Ga2's p orbital along the axis of Vzz holds 0.60 electrons, and the two across it 0.87 each on average; Ga4's p orbital along the axis of Vzz holds 0.92 electrons, and the two across it 0.75 each on average. These counts move charge from anions to cations, so they compare only between sites with like neighbours, and to about 0.03 electron. In our tests such counts followed large changes of a gradient, but not always those of about 10%.", "At Co, Zn1 and Zn2, a coarser mesh of k-points may change the gradient by up to a quarter, or by 0.04 × 10²¹ V/m² where it is small.", "Where the asymmetry is near 1, Vzz's sign and axis say little."]}, "run_times": {"this_property": ["r²SCAN single point with electric field gradients, 2 runs (24 atoms): 41 s (256 k-points) and 74 s (500 k-points) on 16 vCPUs (Intel Xeon).", "r²SCAN single point (24 atoms, 256 k-points): 1.9 min on 16 vCPUs (Intel Xeon).", "Together these used 61 vCPU-minutes."]}}